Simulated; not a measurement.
{"step": "Ru(CH2CHCHCH2)(PhEt)* → Ru(cyclo[C(CHCH3)CHCHCHCHCH])(CH2CHCHCH2)* + H*", "covered_by": "H*, 12 in the cell, or 7.5 a nm²", "abbreviations": {"PhEt": "ethylbenzene, C8H10"}, "face": "Ru(0001)", "about": "Part of a network of reactions for the thermal atomic layer deposition of Ru on itself. The slab was cut from the crystal at rev-vdW-DF2's lattice (a = 2.711, c = 4.276 Å), and is 6.4 Å thick, with its lowest 50% of atoms held. In rev-vdW-DF2's tests of this slab with Cl, CO and an adatom, a finer k-mesh than the energies' moved an energy of adsorption by up to 0.01 eV (0.5%), a wider cell (where the site was the same) by 0.01 eV (0.6%), and more held layers by 0.07 eV (3.3%), where the percentages are of those energies' mean size.", "method": "Plane-wave PAW DFT in our DFT code. rev-vdW-DF2 made the structures and vibrations, from starts that learned potentials proposed, and r²SCAN+rVV10, optB88-vdW and RPBE are single points on those structures. optB88-vdW is close kin to rev-vdW-DF2, so their agreement shows little. RPBE has no dispersion, so it binds large fragments too weakly, to the slab and to each other. A star marks what is adsorbed. Energies are electronic, with no zero-point energy unless they say so. PET-MAD ran with D3 dispersion. The slab is Ru100, with its lowest 50 atoms held, in a cell of 1.59 nm² by 25 Å, with a dipole correction. Its k-mesh is 2×2 shifted for structures and 3×3 shifted for energies, which are extrapolated from a Gaussian smearing of 0.2 eV. Each energy had a search for lower electronic states. rev-vdW-DF2's also tested for a magnet, and the other methods have spin only where it found one. In a bond or a structure the slab's atoms are marked (s) and the layer's (l), and z is from the slab's highest atom under the layer alone. Atoms count as bonded within 1.22 times the sum of their covalent radii plus 0.1 Å, and hollows of different stacking aren't told apart. Wavenumbers are with the slab held still, so by the reduced mass the stretch of a bond to one of its atoms is too low, by up to about half where that atom is much the lighter. The layer is held still too, so the stretch of a heavy atom's bond to one of its light atoms can be several times too low. The layer's copies are spectators, and whatever the equation names is added to them. Every structure has that same count, which stay whole on the slab but are arranged anew, and its energy is taken against the layer alone, as its own search arranged it, which needn't be the lowest way. What is added can squeeze the spectators into the rest of a small cell, which can cost more than on a wide face at this coverage. Only a metal atom that is added, bare or in a complex, may bond to spectators, and not if one of its ligands is their like. Any other bond to one counts as another species, and so as another step. Whether such a layer would form, or last at a process's temperature, isn't tested here. Each reactant and product is at its lowest found, in a cell of its own with the whole layer. But Ru(CH2CHCHCH2)(PhEt)* was sought by landing the free molecule, so a lower form may lie behind a barrier. A path may pass through such a form, and the values still count from the given one.", "the_layer_alone_in_rev-vdW-DF2": {"copies_by_their_bonds": {"H to 3 Ru": 12}}, "search": "The learned potential PET-MAD began 18 scans and 40 guesses with the bonds half made, tried tops in 64 further arrangements of the spectators, and refined the lowest. A further search put DFT's top on the clean face among the spectators. DFT tried only the lowest few paths, and a lower one may exist. Moves between sites, of the spectators too, are taken to be faster than the step.", "known_errors": ["Against 15 barriers of small molecules on Ru, Rh, Ir and NiAl, derived from measurements (three are those of functionals that match molecular beams, one of them RPBE), the mean absolute error was 0.41 eV (46% of the mean size) in rev-vdW-DF2, 0.50 (55%) in r²SCAN+rVV10, 0.35 (39%) in optB88-vdW and 0.16 (18%) in RPBE. On average rev-vdW-DF2 put the 7 from the gas 0.56 eV (77%) too low, the 5 splittings on the surface 0.29 eV (31%) too low and the 3 recombinations 0.28 eV (22%) too high. In rev-vdW-DF2, 29 differences between them of over 0.2 eV (0.87 on average) were 58% off, and 86% had the right sign. So rev-vdW-DF2 missed our pass mark (0.2 eV and 25%, with differences under 50% off and 85% right in sign). RPBE met it. Trends between faces are barely tested. No measured case had a halogen, a precursor or a large ligand, or was on Mo or a silicide.", "In all 26 whole reactions that were checked against tabulated enthalpies (of metal halides, carbonyls and RuO₄), all four methods put the way from the gaseous precursor to the film too far uphill, by a mean 1.6 to 1.9 eV a molecule (47% to 57% of the mean size). Their spread doesn't show this error, and how it's shared among the steps is unknown.", "That check is of clean faces. Among spectators only two values were checked, water's binding among O on Ru and CO's barrier to burning among O on Rh (with 0.44 of a layer, against the measured 0.5), and the mean absolute error was 0.18 eV (20% of the mean size) in rev-vdW-DF2, 0.33 (37%) in r²SCAN+rVV10, 0.18 (21%) in optB88-vdW and 0.27 (30%) in RPBE. These are too few for a pass.", "A lower arrangement may exist. A fragment that is no step's reactant has seldom had such a start.", "Of 161 random states and tops on covered faces, a search twice as long from another seed found one lower by over 0.1 eV for 29 (18%), by 1.12 eV at most, and only a higher one for 25. It found one for 1 of the 2 that had none.", "In 14 random cases with no spin in the narrower cells, VASP's r²SCAN+rVV10 gave the saddles' heights over their two ends within 0.008 eV of this program's on average (1.0% of their mean size), and 0.04 eV at worst."], "outcome": "The top is a saddle that was converged on DFT's forces, with a negative curvature along its mode. DFT relaxations from its two sides gave the structures before and after it. Those could stop at 0.05 eV/Å, so either may be a shelf and no true minimum.", "top_above_the_reactants_eV": {"covered": {"rev-vdW-DF2": 0.45, "r²SCAN+rVV10": 0.43, "optB88-vdW": 0.55, "RPBE": 0.68, "range": "0.25 eV, 47% of their mean size (0.12 eV without RPBE)"}, "clean": {"rev-vdW-DF2": 0.6, "r²SCAN+rVV10": 0.56, "optB88-vdW": 0.67, "RPBE": 0.89}}, "top_above_the_free_molecule_eV": {"covered": {"rev-vdW-DF2": -2.76, "r²SCAN+rVV10": -3.25, "optB88-vdW": -2.58, "RPBE": 0.35, "range": "3.60 eV, 161% of their mean size (0.67 eV without RPBE)", "signs": "differ, but only by RPBE's"}, "clean": {"rev-vdW-DF2": -2.93, "r²SCAN+rVV10": -3.45, "optB88-vdW": -2.74, "RPBE": 0.15}}, "rise_of_the_top_from_the_clean_face_eV": {"rev-vdW-DF2": 0.16, "r²SCAN+rVV10": 0.2, "optB88-vdW": 0.16, "RPBE": 0.19, "range": "0.04 eV, 23% of their mean size (0.04 eV without RPBE)", "signs": "agree"}, "entrance": "PET-MAD pressed the molecule through the layer onto the slab and lifted it off in several ways, and DFT relaxed only the highest point of the lowest one or two, with the height of its centre held and springs that keep its bonds from stretching far, which can raise it. A point whose layer then moved by over 0.8 Å is passed over, so the easiest way in may be lower. It lay 2.9 Å from the slab, and at -0.65 eV against the free molecule in rev-vdW-DF2. So no clear barrier over the gas was seen, but the potential may hide one further in.", "rates": {"about": "By transition-state theory, at kT/h over the highest in free energy of the top and the two sides, with no tunnelling, diffusion or count of equivalent paths. Where two fragments meet, a constant is per site, and is to be multiplied by both coverages. The adsorbate's atoms vibrate harmonically on a rigid slab, with imaginary modes and those under 50 cm⁻¹ raised to that, which understates the entropy of what is loosely bound. They leave out the layer's own vibrations and the entropy of its arrangements. The products apart have no energy here, so no rise to them is counted.", "°C": [200, 300, 400], "forward": {"rev-vdW-DF2_zero_point_change_to_the_top_eV": -0.12, "rev-vdW-DF2_prefactor_over_the_top_at_300_°C_per_s": "1.0e+12", "log10_rate_constant_per_s": {"rev-vdW-DF2": [8.5, 9.1, 9.6], "r²SCAN+rVV10": [8.7, 9.3, 9.7], "optB88-vdW": [7.4, 8.2, 8.8], "RPBE": [6.1, 7.1, 7.9], "range": [2.6, 2.2, 1.8], "range_without_RPBE": [1.3, 1.1, 0.9]}}, "from_the_gas": {"about": "Of an ideal gas that is trapped at every collision, and then either leaves or takes this step, on 15 sites a nm². It assumes a free way to where the path begins, which may be a ready hole in the layer, so the real chance may be orders of magnitude lower.", "collisions_per_site_and_s_at_10_Pa": [5000.0, 4500.0, 4200.0], "log10_chance_per_collision_if_the_way_in_is_free": {"rev-vdW-DF2": [0.0, 0.0, 0.0], "r²SCAN+rVV10": [0.0, 0.0, 0.0], "optB88-vdW": [0.0, 0.0, 0.0], "RPBE": [-7.9, -7.5, -7.1], "range": [7.9, 7.5, 7.1], "range_without_RPBE": [0.0, 0.0, 0.0]}}}, "in_rev-vdW-DF2": {"apart": {"Ru(CH2CHCHCH2)(PhEt)*": "Ru to 3 Ru; C to 1 Ru (×6)", "H*": "H to 3 Ru"}, "along_the_path": {"before": {"eV_against_the_top_on_the_structures_mesh": -0.38, "parting_C16–H18_Å": 1.13, "bonded": "Ru to 3 Ru; C to 1 Ru (×6)"}, "top": {"eV_against_the_top_on_the_structures_mesh": 0.0, "parting_C16–H18_Å": 1.49, "bonded": "Ru to 3 Ru; C to 1 Ru (×7); H to 1 Ru"}, "after": {"eV_against_the_top_on_the_structures_mesh": -0.43, "parting_C16–H18_Å": 2.3, "bonded": "Ru to 3 Ru; C to 1 Ru (×7); H to 3 Ru"}}, "at_the_top": {"bonds_to_the_slab_Å": {"Ru1–Ru(s)": [2.52, 2.63, 2.73], "C16–Ru(s)": [2.38], "H18–Ru(s)": [1.69], "C19–Ru(s)": [2.45], "C20–Ru(s)": [2.19], "C22–Ru(s)": [2.38], "C24–Ru(s)": [2.2], "C26–Ru(s)": [2.24], "C28–Ru(s)": [2.15]}, "own_bonds_Å": {"Ru1–C2": 2.19, "Ru1–C5": 2.17, "C2–C5": 1.43, "Ru1–C7": 2.18, "C5–C7": 1.42, "Ru1–C9": 2.18, "C7–C9": 1.43, "C12–C16": 1.52, "C16–C19": 1.49, "C19–C20": 1.45, "C20–C22": 1.45, "C22–C24": 1.42, "C24–C26": 1.48, "Ru1–H27": 1.91, "C26–H27": 1.16, "C19–C28": 1.45, "C26–C28": 1.49}, "bader_charge_e": -0.38, "bader_charges_e": {"Ru1": 0.38, "C2": -0.13, "C5": -0.1, "C7": -0.1, "C9": -0.12, "C12": 0.03, "C16": -0.09, "C19": -0.06, "C20": -0.1, "C22": -0.1, "C24": -0.1, "C26": -0.14, "C28": -0.13}, "work_function_eV": {"the_layer_alone": 5.31, "with_it": 4.14}, "wavenumbers_cm-1": "899i 44 61 79 88 109 119 136 137 151 162 224 270 279 294 310 339 359 369 381 425 435 470 472 488 513 535 556 628 637 711 739 750 782 799 834 844 850 872 894 899 917 930 935 936 951 994 1017 1035 1037 1050 1118 1127 1156 1157 1170 1190 1221 1247 1293 1345 1356 1356 1359 1395 1417 1421 1424 1442 1443 1455 1777 2322 2921 2928 2994 3003 3005 3015 3024 3045 3051 3057 3072 3076 3093 3101", "to_the_nearest_spectators_Å": ["C20–H(l) 2.49", "H23–H(l) 2.49", "H3–H(l) 2.49"], "structure_Å": "Ru1 0.00 0.00 2.13; C2 -1.05 -1.72 2.97; H3 -2.08 -1.92 2.67; H4 -0.40 -2.60 2.91; C5 -0.84 -0.75 3.99; H6 -1.67 -0.21 4.46; C7 0.50 -0.32 4.23; H8 0.67 0.54 4.88; C9 1.54 -0.86 3.41; H10 1.58 -1.93 3.19; H11 2.51 -0.37 3.44; C12 2.69 6.81 3.25; H13 2.01 7.57 2.85; H14 2.35 6.53 4.26; H15 3.68 7.28 3.33; C16 2.76 5.57 2.37; H17 3.50 4.86 2.77; H18 3.85 5.91 1.41; C19 1.50 4.83 2.10; C20 0.22 5.52 2.14; H21 0.17 6.45 2.70; C22 -0.99 4.71 2.15; H23 -1.91 5.20 2.48; C24 -0.97 3.29 2.12; H25 -1.84 2.75 2.51; C26 0.30 2.55 2.02; H27 0.37 1.74 2.84; C28 1.53 3.38 2.05; H29 2.44 2.90 2.42; Ru(s) -1.20 -0.93 -0.01; Ru(s) 1.46 -0.94 0.02; Ru(s) 0.14 1.45 0.07; Ru(s) 2.86 6.05 0.04; Ru(s) 1.55 3.71 -0.08; Ru(s) 0.14 6.07 0.02; Ru(s) -1.26 3.76 -0.01; H(l) 0.15 7.72 0.98; H(l) -3.94 5.32 1.05; H(l) -3.92 -2.49 1.09"}}, "doubts": ["Some of these results are doubtful; see the notes after them."], "notes_on_the_results": {"doubts": ["Ru(CH2CHCHCH2)(PhEt)* on the clean face is 0.16 eV higher in rev-vdW-DF2 in the lowest pose found with no bond past the usual limit."]}, "run_times": ["a search for a fragment's layers with the learned potential PET-MAD (138 atoms): 2,236 s on 16 vCPUs (AMD EPYC).", "anneals by molecular dynamics, and relaxations with a learned potential, and not DFT (112 atoms): 96 s on one shared H100.", "relaxations with a learned potential, and not DFT (112 atoms): 1 s on one shared H100.", "rev-vdW-DF2 relaxation of a slab in our DFT code, 4 runs (112 atoms): 59 to 76 s each on 16 vCPUs (AMD EPYC).", "rev-vdW-DF2 single point on a slab in our DFT code, with a search for lower electronic states, 3 runs (112 atoms): 41 to 809 s each on 16 vCPUs (AMD EPYC).", "a search for a fragment's poses with the learned potential PET-MAD (129 atoms): 1,349 s on 16 vCPUs (AMD EPYC).", "a search for a step's saddles with the learned potential PET-MAD, 3 runs (129 to 141 atoms): 461 to 1,599 s each on 16 vCPUs (AMD EPYC).", "a search for a fragment's poses among spectators with the learned potential PET-MAD (141 atoms): 1,315 s on 16 vCPUs (AMD EPYC).", "rev-vdW-DF2 search for a saddle and its ends in our DFT code, with the learned potential PET-MAD choosing the steps, 2 runs (141 atoms): 2,016 to 4,354 s each on 16 vCPUs (Intel Xeon).", "r²SCAN+rVV10 single point on a slab in our DFT code, with a search for lower electronic states, 2 runs (112 to 141 atoms): 263 to 364 s each on 16 vCPUs (AMD EPYC).", "optB88-vdW single point on a slab in our DFT code, with a search for lower electronic states, 2 runs (112 to 141 atoms): 117 to 121 s each on 16 vCPUs (AMD EPYC).", "RPBE single point on a slab in our DFT code, with a search for lower electronic states, 2 runs (112 to 141 atoms): 62 to 89 s each on 16 vCPUs (AMD EPYC).", "a run of our DFT code that needed more memory (141 atoms): 1,872 s on 16 vCPUs (Intel Xeon).", "rev-vdW-DF2 single point on a slab in our DFT code, with a search for lower electronic states (141 atoms): 538 s on 32 vCPUs (AMD EPYC).", "rev-vdW-DF2 force constants of an adsorbate by finite differences in our DFT code, 5 runs (141 atoms): 2,593 to 4,773 s each on 16 vCPUs (Intel Xeon)."]}